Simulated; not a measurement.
{"formula": "Mn2HfGe4O12", "space_group": "P4/nbm", "property": "electric field gradients and quadrupole couplings", "method": {"name": "r²SCAN+U (U = 1.7 eV on Mn)", "program": "dft", "known_error": "In our tests on 74 crystals, none a known magnet or with a U, 83 quadrupole couplings lay typically 10% from the measured ones, but small ones can be far off, and in four salts with nearly degenerate d orbitals Fe's Mössbauer splittings were mostly 1.6 to 3 times too large."}, "notes": ["The gradients are for atoms at rest. Vzz is the tensor's principal value of largest size. A coupling is the size of eQVzz/h, for the isotope's tabulated quadrupole moment Q (Stone, IAEA, INDC(NDS)-0833, 2021). A site's number counts its element's sites in the structure's order.", "Spin–orbit coupling is left out, which can move the gradients at and beside Hf. In our tests it moved some heavy elements' by next to nothing, and Bi's in Bi₂Se₃ by over half.", "The gradients are those of the magnetic state, whose order, uneven filling of the orbitals or slight distortion can give a site a gradient or an asymmetry that the structure's symmetry forbids. Where it makes a site's atoms differ, the largest is given. An NQR line leaves out the hyperfine field of that order, which would split it.", "The remaining notes are on the crystal's structure and ground state.", "In our tests on oxides of divalent Mn or Ni, the gap in r²SCAN with a U was mostly too narrow, by up to 1.8 eV.", "r²SCAN+U can choose the wrong magnetic order, or give one to a crystal that really has none."], "caution": "Some of these results are doubtful; see the notes after them.", "structure": {"origin_choice": 2, "cell": {"a": 9.665, "c": 4.861}, "sites": [["Mn", "4e", 0, 0, 0], ["Hf", "2a", 0.25, 0.25, 0], ["Ge", "8l", 0.5156, 0.25, 0.5], ["O", "8m", 0.126, 0.874, 0.337], ["O", "16n", 0.074, 0.1687, 0.2365]], "relaxed_in": "r²SCAN+U (U = 1.7 eV on Mn)", "starting_structure": "a guess, made by putting other elements into another crystal's structure, and relaxing or resizing it with learned potentials"}, "values": {"sites": {"Mn": {"Vzz_1e21_V_per_m2": 7.49, "asymmetry": 0.44, "Vzz_axis": "at 84° to its shortest bond (to O)", "isotope": "55Mn", "quadrupole_coupling_size_MHz": 59.8, "highest_NQR_line_MHz": 17.3}, "Hf": {"Vzz_1e21_V_per_m2": 16.1, "asymmetry": 0.0, "isotope": "177Hf", "quadrupole_coupling_size_MHz": 1308, "highest_NQR_line_MHz": 280}, "Ge": {"Vzz_1e21_V_per_m2": -7.91, "asymmetry": 0.53, "isotope": "73Ge", "quadrupole_coupling_size_MHz": 37.5, "highest_NQR_line_MHz": 6.1}, "O1": {"Vzz_1e21_V_per_m2": 10.4, "asymmetry": 0.85, "isotope": "17O", "quadrupole_coupling_size_MHz": 6.41, "highest_NQR_line_MHz": 1.74}, "O2": {"Vzz_1e21_V_per_m2": 9.79, "asymmetry": 0.57, "isotope": "17O", "quadrupole_coupling_size_MHz": 6.06, "highest_NQR_line_MHz": 1.72}}}, "ground_state": {"method": "r²SCAN+U", "program": "dft", "energy_above_hull_meV_per_atom": 0, "magnetic_order": "antiferromagnetic"}, "notes_on_the_results": {"notes": ["By Löwdin's projections, Mn's d orbitals hold 5.20 electrons, and dxy + dx²−y² − (dxz + dyz)/2 − dz² is +0.04, with z along the axis of Vzz. These counts move charge from anions to cations, so they compare only between sites with like neighbours, and to about 0.03 electron. A positive imbalance makes Vzz more positive, but uneven p orbitals, which aren't counted, often outweigh it.", "Where the asymmetry is near 1, Vzz's sign and axis say little."]}, "run_times": {"this_property": ["r²SCAN+U single point with electric field gradients (38 atoms, 80 k-points, spin-polarised): 61 s on 16 vCPUs (Intel Xeon).", "r²SCAN+U single point (38 atoms, 80 k-points, spin-polarised): 1.9 min on 16 vCPUs (Intel Xeon).", "Together these used 47 vCPU-minutes."]}}